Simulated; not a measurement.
{"formula": "TiFe3Rh4", "space_group": "P4/mmm", "property": "orbital make-up of the electronic states", "method": {"name": "r²SCAN, with Löwdin's projections of the states", "program": "our DFT code", "known_error": "In our tests on 61 crystals, our DFT code and VASP agreed within 0.05 eV on a centre and 1 point on a share nine times in ten, but another choice of orbitals often changes a share by 10 to 60% of itself, and typically moves a centre by 0.1 eV, or by 0.3 for an early metal's d and 0.7 for a metal's p."}, "notes": ["Our DFT code projects the states on free atoms' orbitals, made orthogonal by Löwdin's method, and our own script averages over energy, so counts and shares are approximate.", "A shell's centre is the mean energy of the middle 80% of its filled states, over all its element's atoms, and its marks are the means around their 10% and 90% points. Its count includes its share of the bonds, so a formally empty shell has one too.", "Energies are from the Fermi level, and states are counted down to −12 eV, or −17 for Ti 3d. A shell may have gaps between its marks, so its centre is a mean and needn't be a level. Weight in a distant band can pull a mark far out, and the centre too.", "Densities of states are of both spins, and are converged to about 5%, except beside narrow peaks and in dips. Those at the Fermi level are averaged over about 0.1 eV, so beside a steep edge they take in its tail.", "The rest of the states lies in shells that aren't named, such as most elements' outer s, or in no orbital, as between the atoms. Most metals' empty p shells aren't projected on, so their neighbours' counts and shares take in part of that weight.", "The remaining notes are on the crystal's structure and ground state.", "r²SCAN puts the magnetic metals Cr, Fe and Co too low in energy beside many of their compounds, so one that has been made can seem unstable, most of all where that element is among its competing phases.", "r²SCAN can give a metal moments that are too large, or that the real one lacks, and can choose the wrong order."], "caution": "The crystal's structure or ground state is in some doubt; see the notes after the results.", "structure": {"cell": {"a": 4.203, "c": 6.19}, "sites": [["Ti", "1a", 0, 0, 0], ["Fe", "1b", 0, 0, 0.5], ["Fe", "1c", 0.5, 0.5, 0], ["Fe", "1d", 0.5, 0.5, 0.5], ["Rh", "4i", 0, 0.5, 0.252]], "relaxed_in": "r²SCAN", "starting_structure": "a calculated one from the Alexandria database"}, "values": {"filled_shells": {"Ti 3d": {"electrons_per_atom": 2.8, "centre_eV": -3.05, "lower_mark_eV": -5.4, "upper_mark_eV": -0.5}, "Fe 3d": {"electrons_per_atom": 6.4, "centre_eV": -4.08, "lower_mark_eV": -5.8, "upper_mark_eV": -1.5}, "Rh 4d": {"electrons_per_atom": 8.4, "centre_eV": -3.47, "lower_mark_eV": -5.6, "upper_mark_eV": -1.7}}, "states_at_the_fermi_level_per_eV_per_atom": 0.96, "mean_states_per_eV_per_atom_in_ranges_from_the_fermi_level": {"−1.5 to 0 eV": 0.42, "−0.3 to 0 eV": 0.59, "0 to 0.3 eV": 1.27, "0 to 1.5 eV": 1.38}, "shares_at_the_fermi_level_percent": {"Fe 3d": 58, "Rh 4d": 23, "Ti 3d": 11, "the rest": 8}, "states_at_the_fermi_level_per_eV_per_atom_of_its_element": {"Ti 3d": 0.84, "Fe 3d": 1.5, "Rh 4d": 0.44}}, "ground_state": {"method": "r²SCAN", "program": "our DFT code", "energy_above_hull_meV_per_atom": 48, "magnetic_order": "ferromagnetic"}, "notes_on_the_results": {"notes": ["Within 1.5 eV of the Fermi level the density of states, per eV and atom and averaged over about 0.1 eV, is highest (1.61) at +0.45 eV. Within 1.5 eV of the Fermi level it is lowest (0.20) at −0.65 eV.", "The remaining notes are on the crystal's structure and ground state.", "The ground state leaves out spin–orbit coupling, which is strong on Rh, and can change or remove the moments, and with them the order and any gap."]}, "run_times": {"this_property": ["Our DFT code, r²SCAN single point with density of states (8 atoms, 486 k-points, 2,816-point k-mesh for the density of states, spin-polarised): 45 s on 16 vCPUs (Intel Xeon)."]}}